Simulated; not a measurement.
{"material": "V₂AlC on AlAs(001)", "family": "metallic compounds on III–V and II–VI semiconductors", "design": {"semiconductor": "AlAs", "face": "(001)", "contact": "V2AlC"}, "name": "V₂AlC on AlAs(001)", "semiconductor": "AlAs", "semiconductor_face": "(001)", "contact": "V2AlC", "contact_structure": "MAX phase", "contact_space_group": "P6_3/mmc", "spin": "none, so any magnetic order is left out", "terminating_element": null, "segregated_element": null, "method": "Periodic cells of alternating semiconductor and contact, each with two interfaces and its own orientation of the contact, which takes the strain. The learned potential PET-MAD chose each cell's endings and arrangement. Our DFT code then relaxed all but the semiconductor's middle in r²SCAN (PAW, 480 eV). A barrier joins r²SCAN's Fermi level to the bulk's HSE06 band edges through the electrostatic potential in that middle, with spin–orbit coupling in the valence edge. It and the interface energy are means of the cell's two interfaces. The interface energy is against the bulk semiconductor and the strained contact, whose strain energy is the learned potential's, at the chemical potentials given, and against the pure element for any added atoms. A relaxation has settled once its forces are under 0.12 eV/Å and the next step promises under 0.03 eV, or once they are under 0.35 eV/Å and two steps have gained under 0.03 eV.", "check_against_measurements": {"summary": "This method failed its comparison with measurements on such contacts. Against 47 published barriers of cleanly laid contacts on III–V crystals, nearly all pure metals and two on an antimony-covered face, it was 0.30 eV off (root mean square), and 0.19 eV too low on average. The difference between two contacts on one crystal was 0.22 eV off, which is worse than the 0.17 eV of predicting none, though the difference between two semiconductors under one metal did beat that. These compounds, the ordered alloys and interface energies are unchecked. So these values are this method's, and aren't known to be a real contact's.", "properties": {}}, "notes": ["with one cell, the barrier is that of the arrangement found, and another search could give a different one", "arsenic's chemical potential is against its layers as r²SCAN relaxed them, which lie much further apart than in grey arsenic", "every interface is clean and at 0 K; the search lets the outer 3 to 4 Å of each crystal mix, which for a reactive metal can take up most or all of the contact, as that may be only 11 Å thick", "the search is short and can miss the lowest arrangement, and the barriers have no image lowering or band bending", "the k-mesh is shifted to leave out the zone's centre, so states at a band's very edge aren't sampled; a negative barrier means that the Fermi level lies in the band, and its size is rough", "VASP supplied the band edges' small steps from the k-mesh to the true extrema, and the spin–orbit shift"], "electron_barrier_eV": 0.79, "hole_barrier_eV": 1.2, "hse06_band_gap_eV": 1.99, "interface_energy_J_per_m2": 1.24, "values_are": "means over the cells", "cells_without_a_result": 0, "barrier_standard_error_eV": 0.14, "barrier_standard_error_is": "from the 0.14 eV by which such a contact's cells usually scatter", "chemical_potentials_against_the_elements_eV": {"Al": -0.63, "As": -0.63, "V": -0.46, "C": -0.92}, "cells": [{"contact_face": "(0001)", "contact_strains_percent": [-0.6, -1.6], "area_angstrom2": 112.8, "formula": "C48Al88As65V96", "electron_barrier_eV": 0.79, "hole_barrier_eV": 1.2, "interface_energy_J_per_m2": 1.24, "k_mesh": [6, 2, 1], "largest_force_eV_per_angstrom": 0.053, "relaxation_settled": true, "thickest_mixed_layer_angstrom": 0.0, "contact_atoms": 176, "contact_atoms_over_3.6_angstrom_from_the_semiconductors": 112, "structure_from_the_learned_potential": {"lattice_angstrom": [[4.014, 4.014, 0.0], [-16.055, 12.041, 0.0], [-0.061, 2.059, 42.102]], "species": ["V", "V", "V", "V", "V", "V", "V", "V", "V", "V", "V", "V", "V", "V", "V", "V", "C", "C", "C", "C", "C", "C", "C", "C", "C", "C", "C", "C", "C", "C", "C", "C", "V", "V", "V", "V", "V", "V", "V", "V", "V", "V", "V", "V", "V", "V", "V", "V", "As", "As", "As", "As", "As", "As", "As", "As", "Al", "Al", "Al", "Al", "Al", "Al", "Al", "As", "As", "As", "As", "As", "As", "As", "Al", "Al", "Al", "Al", "Al", "Al", "Al", "As", "As", "As", "As", "As", "As", "As", "Al", "Al", "Al", "Al", "Al", "Al", "Al", "As", "As", "As", "As", "As", "As", "As", "Al", "Al", "Al", "Al", "Al", "Al", "Al", "As", "As", "As", "As", "As", "As", "As", "Al", "Al", "Al", "Al", "Al", "Al", "Al", "As", "As", "As", "As", "As", "As", "As", "Al", "Al", "Al", "Al", "Al", "Al", "Al", "As", "As", "As", "As", "As", "As", "As", "Al", "Al", "Al", "Al", "Al", "Al", "Al", "As", "As", "As", "As", "As", "As", "As", "Al", "Al", "Al", "Al", "Al", "Al", "Al", "As", "As", "As", "As", "As", "As", "As", "As", "V", "V", "V", "V", "V", "V", "V", "V", "V", "V", "V", "V", "V", "V", "V", "V", "C", "C", "C", "C", "C", "C", "C", "C", "C", "C", "C", "C", "C", "C", "C", "C", "V", "V", "V", "V", "V", "V", "V", "V", "V", "V", "V", "V", "V", "V", "V", "V", "Al", "Al", "Al", "Al", "Al", "Al", "Al", "Al", "Al", "Al", "Al", "Al", "Al", "Al", "Al", "Al", "V", "V", "V", "V", "V", "V", "V", "V", "V", "V", "V", "V", "V", "V", "V", "V", "C", "C", "C", "C", "C", "C", "C", "C", "C", "C", "C", "C", "C", "C", "C", "C", "V", "V", "V", "V", "V", "V", "V", "V", "V", "V", "V", "V", "V", "V", "V", "V", "Al", "Al", "Al", "Al", "Al", "Al", "Al", "Al", "Al", "Al", "Al", "Al", "Al", "Al", "Al", "Al"], "cartesian_positions_angstrom": [[-4.67, 6.374, -15.621], [-2.667, 8.387, -15.617], [-1.915, 5.624, -15.605], [-3.918, 3.614, -15.6], [-7.438, 7.173, -15.579], [1.6, 2.137, -15.553], [-5.461, 9.14, -15.573], [3.588, 4.125, -15.548], [-1.169, 2.862, -15.558], [0.846, 4.9, -15.553], [-8.182, 9.895, -15.522], [-10.937, 10.677, -15.512], [-10.184, 7.888, -15.521], [-11.681, 13.406, -15.509], [-8.957, 12.652, -15.508], [-13.695, 11.398, -15.501], [-1.505, 7.233, -14.503], [-4.271, 7.948, -14.483], [-6.265, 5.983, -14.48], [-0.002, 1.707, -14.446], [-4.989, 10.719, -14.447], [-0.754, 4.47, -14.452], [-3.505, 5.214, -14.454], [-12.526, 10.236, -14.393], [1.993, 3.746, -14.389], [-13.296, 13.011, -14.374], [-2.769, 2.465, -14.398], [-11.285, 15.004, -14.364], [-7.758, 11.464, -14.36], [-9.763, 9.482, -14.359], [-7.01, 8.734, -14.36], [-10.529, 12.263, -14.308], [-3.831, 9.529, -13.406], [-11.383, 9.072, -13.313], [-12.88, 14.599, -13.31], [-3.071, 6.809, -13.346], [-5.087, 4.8, -13.356], [-2.355, 4.063, -13.335], [-14.934, 12.627, -13.302], [-5.808, 7.503, -13.32], [0.395, 3.323, -13.296], [-0.407, 6.08, -13.307], [-9.325, 11.046, -13.26], [-6.536, 10.31, -13.223], [-8.57, 8.276, -13.228], [-1.597, 1.318, -13.221], [-12.125, 11.844, -13.201], [-10.088, 13.866, -13.176], [-3.909, 3.751, -11.436], [-4.52, 6.479, -11.418], [0.565, 4.853, -11.393], [-8.198, 9.984, -11.319], [-11.922, 13.605, -11.306], [0.245, 1.686, -11.311], [-12.068, 10.154, -11.277], [-8.301, 6.54, -11.308], [-1.91, 6.077, -10.68], [-1.787, 1.886, -9.906], [-6.2, 10.106, -9.87], [-10.002, 13.993, -9.84], [-13.884, 13.969, -9.824], [-10.116, 10.059, -9.805], [-6.318, 6.132, -9.822], [-1.94, 4.114, -8.794], [-2.074, 7.939, -8.753], [-14.035, 11.979, -8.44], [-10.115, 8.055, -8.433], [-10.019, 12.033, -8.413], [2.118, 3.945, -8.438], [-6.085, 8.112, -8.448], [-4.006, 4.028, -7.318], [-0.027, 4.059, -7.179], [-3.975, 7.983, -7.152], [-8.074, 8.026, -7.039], [-12.038, 12.028, -7.039], [-16.014, 12.039, -6.991], [-8.048, 12.041, -6.99], [-12.043, 10.04, -5.635], [-4.009, 9.993, -5.699], [-8.039, 10.022, -5.639], [0.006, 6.072, -5.764], [-4.016, 5.972, -5.746], [-12.033, 14.029, -5.641], [-0.004, 2.063, -5.695], [-6.021, 10.034, -4.257], [-2.007, 6.021, -4.257], [-6.021, 6.021, -4.257], [2.007, 2.007, -4.257], [-2.007, 2.007, -4.257], [-10.034, 10.034, -4.257], [-10.034, 14.048, -4.257], [-10.034, 8.028, -2.838], [-2.007, 8.028, -2.838], [-6.021, 8.028, -2.838], [2.007, 4.014, -2.838], [-2.007, 4.014, -2.838], [-10.034, 12.041, -2.838], [-14.048, 12.041, -2.838], [-4.014, 8.028, -1.419], [0.0, 4.014, -1.419], [-4.014, 4.014, -1.419], [-12.041, 12.041, -1.419], [4.014, 4.014, -1.419], [-8.028, 8.028, -1.419], [-8.028, 12.041, -1.419], [-4.014, 10.034, 0.0], [0.0, 6.021, 0.0], [-4.014, 6.021, 0.0], [-12.041, 14.048, 0.0], [0.0, 2.007, 0.0], [-8.028, 10.034, 0.0], [-12.041, 10.034, 0.0], [-2.007, 6.021, 1.419], [2.007, 2.007, 1.419], [-2.007, 2.007, 1.419], [-10.034, 10.034, 1.419], [-10.034, 14.048, 1.419], [-6.021, 6.021, 1.419], [-6.021, 10.034, 1.419], [-2.007, 8.028, 2.838], [2.007, 4.014, 2.838], [-2.007, 4.014, 2.838], [-10.034, 12.041, 2.838], [-14.048, 12.041, 2.838], [-6.021, 8.028, 2.838], [-10.034, 8.028, 2.838], [0.0, 4.014, 4.257], [-12.041, 12.041, 4.257], [4.014, 4.014, 4.257], [-8.028, 8.028, 4.257], [-8.028, 12.041, 4.257], [-4.014, 4.014, 4.257], [-4.014, 8.028, 4.257], [-0.049, 6.018, 5.749], [-12.051, 14.036, 5.638], [-0.039, 2.011, 5.698], [-8.045, 10.043, 5.641], [-12.034, 10.033, 5.635], [-3.961, 6.028, 5.766], [-3.957, 10.031, 5.694], [-10.032, 14.029, 6.989], [-6.022, 10.08, 6.99], [-14.047, 14.002, 7.037], [-10.046, 10.039, 7.038], [-2.05, 2.048, 7.152], [-5.976, 5.994, 7.179], [-1.992, 6.03, 7.32], [-6.086, 8.141, 8.436], [2.098, 3.949, 8.445], [-10.037, 12.058, 8.412], [-14.017, 11.962, 8.432], [-10.093, 8.043, 8.441], [-2.093, 3.947, 8.756], [-1.906, 8.099, 8.797], [0.118, 3.714, 9.816], [-12.012, 11.963, 9.801], [-8.102, 8.197, 9.822], [-8.078, 12.079, 9.84], [-11.964, 15.877, 9.869], [-4.135, 8.255, 9.904], [-3.954, 4.114, 10.688], [0.522, 1.734, 11.306], [-11.915, 10.014, 11.274], [-4.331, 10.288, 11.31], [-8.477, 10.158, 11.306], [-12.098, 13.878, 11.32], [-5.181, 6.593, 11.392], [0.457, 5.51, 11.416], [-2.257, 6.128, 11.432], [-8.211, 11.99, 13.173], [-4.705, 8.44, 13.218], [-10.234, 9.95, 13.198], [-13.801, 13.506, 13.226], [-11.768, 15.542, 13.219], [-11.03, 12.752, 13.256], [-3.953, 5.617, 13.3], [-6.713, 6.417, 13.294], [1.482, 4.229, 13.318], [-9.451, 7.143, 13.3], [-1.958, 7.681, 13.331], [-3.227, 2.951, 13.339], [-7.477, 9.197, 13.305], [-1.222, 4.947, 13.356], [-13.007, 10.693, 13.309], [-0.509, 2.191, 13.402], [-9.815, 11.548, 14.303], [2.712, 3.026, 14.357], [-12.595, 12.315, 14.354], [-10.615, 14.32, 14.358], [-7.075, 10.793, 14.36], [-3.557, 7.269, 14.392], [-9.065, 8.783, 14.37], [-6.29, 8.016, 14.385], [-11.843, 9.553, 14.392], [-0.808, 6.532, 14.451], [-5.565, 5.272, 14.448], [0.682, 1.035, 14.446], [-4.316, 10.035, 14.445], [-0.039, 3.772, 14.477], [-2.09, 1.752, 14.483], [-2.804, 4.52, 14.499], [-10.678, 8.382, 15.499], [-9.426, 13.12, 15.504], [-8.67, 10.395, 15.506], [-11.399, 11.141, 15.508], [-14.188, 11.894, 15.518], [-12.18, 13.894, 15.519], [-5.134, 6.868, 15.55], [-3.158, 8.867, 15.554], [-5.91, 9.61, 15.543], [-7.898, 7.624, 15.55], [3.12, 4.575, 15.569], [1.152, 2.599, 15.574], [-2.406, 6.12, 15.595], [-4.41, 4.108, 15.6], [-1.648, 3.355, 15.613], [0.353, 5.366, 15.618], [-1.99, 7.706, 17.748], [-3.993, 5.701, 17.746], [-6.747, 6.452, 17.722], [-9.513, 7.209, 17.709], [-4.745, 8.458, 17.728], [-7.506, 9.217, 17.715], [-10.26, 9.966, 17.701], [-13.015, 10.714, 17.703], [-11.756, 15.471, 17.727], [-8.254, 11.973, 17.702], [-11.009, 12.721, 17.711], [-13.76, 13.466, 17.729], [-0.464, 2.173, 17.747], [-3.237, 2.937, 17.764], [1.538, 4.183, 17.754], [-1.232, 4.945, 17.761], [-3.153, 8.87, 19.907], [-5.16, 6.862, 19.906], [-7.922, 7.618, 19.896], [-10.68, 8.373, 19.898], [-5.915, 9.627, 19.898], [-8.674, 10.38, 19.897], [-11.428, 11.127, 19.903], [-14.179, 11.872, 19.916], [3.134, 4.592, 19.924], [-9.42, 13.135, 19.904], [-12.173, 13.88, 19.916], [1.126, 2.585, 19.923], [-1.634, 3.338, 19.923], [-4.402, 4.098, 19.917], [0.371, 5.346, 19.924], [-2.396, 6.105, 19.916], [-5.576, 5.272, 21.045], [-3.569, 7.279, 21.044], [-6.332, 8.036, 21.036], [-9.09, 8.789, 21.034], [-4.325, 10.043, 21.036], [-7.084, 10.796, 21.034], [-9.839, 11.545, 21.042], [-12.592, 12.291, 21.054], [0.708, 0.998, 21.061], [-11.845, 9.538, 21.042], [-10.584, 14.298, 21.054], [2.714, 3.006, 21.062], [-0.046, 3.756, 21.06], [-2.81, 4.513, 21.052], [-2.052, 1.75, 21.06], [-0.803, 6.52, 21.052], [-1.976, 7.693, 22.182], [-3.982, 5.686, 22.182], [-6.749, 6.448, 22.176], [-9.508, 7.202, 22.176], [-4.742, 8.453, 22.175], [-7.503, 9.208, 22.176], [-10.257, 9.958, 22.184], [-13.006, 10.702, 22.196], [-11.748, 15.463, 22.202], [-8.249, 11.964, 22.183], [-11.001, 12.709, 22.196], [-13.755, 13.456, 22.202], [-0.46, 2.167, 22.202], [-3.224, 2.922, 22.192], [1.546, 4.174, 22.202], [-1.217, 4.929, 22.191], [-3.144, 8.859, 24.332], [-5.149, 6.85, 24.334], [-7.921, 7.618, 24.348], [-10.678, 8.368, 24.368], [-5.91, 9.621, 24.341], [-8.669, 10.378, 24.367], [-11.421, 11.123, 24.392], [-14.175, 11.87, 24.394], [3.138, 4.59, 24.38], [-9.414, 13.13, 24.385], [-12.168, 13.878, 24.395], [1.129, 2.583, 24.386], [-1.635, 3.338, 24.367], [-4.393, 4.089, 24.349], [0.372, 5.348, 24.373], [-2.387, 6.092, 24.346]]}, "structure_relaxed_in_r2scan": {"lattice_angstrom": [[4.014, 4.014, 0.0], [-16.055, 12.041, 0.0], [-0.079, 2.078, 42.019]], "species": ["V", "V", "V", "V", "V", "V", "V", "V", "V", "V", "V", "V", "V", "V", "V", "V", "C", "C", "C", "C", "C", "C", "C", "C", "C", "C", "C", "C", "C", "C", "C", "C", "V", "V", "V", "V", "V", "V", "V", "V", "V", "V", "V", "V", "V", "V", "V", "V", "As", "As", "As", "As", "As", "As", "As", "As", "Al", "Al", "Al", "Al", "Al", "Al", "Al", "As", "As", "As", "As", "As", "As", "As", "Al", "Al", "Al", "Al", "Al", "Al", "Al", "As", "As", "As", "As", "As", "As", "As", "Al", "Al", "Al", "Al", "Al", "Al", "Al", "As", "As", "As", "As", "As", "As", "As", "Al", "Al", "Al", "Al", "Al", "Al", "Al", "As", "As", "As", "As", "As", "As", "As", "Al", "Al", "Al", "Al", "Al", "Al", "Al", "As", "As", "As", "As", "As", "As", "As", "Al", "Al", "Al", "Al", "Al", "Al", "Al", "As", "As", "As", "As", "As", "As", "As", "Al", "Al", "Al", "Al", "Al", "Al", "Al", "As", "As", "As", "As", "As", "As", "As", "Al", "Al", "Al", "Al", "Al", "Al", "Al", "As", "As", "As", "As", "As", "As", "As", "As", "V", "V", "V", "V", "V", "V", "V", "V", "V", "V", "V", "V", "V", "V", "V", "V", "C", "C", "C", "C", "C", "C", "C", "C", "C", "C", "C", "C", "C", "C", "C", "C", "V", "V", "V", "V", "V", "V", "V", "V", "V", "V", "V", "V", "V", "V", "V", "V", "Al", "Al", "Al", "Al", "Al", "Al", "Al", "Al", "Al", "Al", "Al", "Al", "Al", "Al", "Al", "Al", "V", "V", "V", "V", "V", "V", "V", "V", "V", "V", "V", "V", "V", "V", "V", "V", "C", "C", "C", "C", "C", "C", "C", "C", "C", "C", "C", "C", "C", "C", "C", "C", "V", "V", "V", "V", "V", "V", "V", "V", "V", "V", "V", "V", "V", "V", "V", "V", "Al", "Al", "Al", "Al", "Al", "Al", "Al", "Al", "Al", "Al", "Al", "Al", "Al", "Al", "Al", "Al"], "cartesian_positions_angstrom": [[-4.666, 6.354, -15.575], [-2.654, 8.38, -15.578], [-1.895, 5.602, -15.574], [-3.896, 3.606, -15.565], [-7.411, 7.154, -15.531], [1.629, 2.12, -15.513], [-5.428, 9.124, -15.526], [3.618, 4.101, -15.503], [-1.157, 2.841, -15.517], [0.868, 4.874, -15.51], [-8.157, 9.886, -15.476], [-10.91, 10.664, -15.474], [-10.164, 7.879, -15.477], [-11.662, 13.401, -15.458], [-8.926, 12.638, -15.466], [-13.681, 11.392, -15.457], [-1.478, 7.216, -14.489], [-4.252, 7.934, -14.465], [-6.256, 5.968, -14.43], [0.019, 1.686, -14.419], [-4.964, 10.707, -14.418], [-0.735, 4.456, -14.431], [-3.489, 5.199, -14.423], [-12.503, 10.221, -14.37], [2.015, 3.729, -14.352], [-13.28, 12.997, -14.332], [-2.758, 2.451, -14.383], [-11.267, 14.998, -14.322], [-7.732, 11.462, -14.334], [-9.747, 9.476, -14.328], [-6.988, 8.724, -14.324], [-10.502, 12.254, -14.278], [-3.823, 9.503, -13.35], [-11.37, 9.062, -13.268], [-12.865, 14.591, -13.286], [-3.046, 6.813, -13.36], [-5.094, 4.777, -13.337], [-2.338, 4.046, -13.325], [-14.922, 12.621, -13.264], [-5.78, 7.498, -13.302], [0.404, 3.3, -13.281], [-0.385, 6.065, -13.296], [-9.306, 11.051, -13.256], [-6.499, 10.313, -13.202], [-8.565, 8.281, -13.226], [-1.585, 1.322, -13.206], [-12.104, 11.826, -13.196], [-10.058, 13.868, -13.143], [-3.89, 3.737, -11.417], [-4.488, 6.544, -11.407], [0.573, 4.827, -11.377], [-8.182, 10.009, -11.317], [-11.914, 13.588, -11.293], [0.145, 1.68, -11.296], [-12.142, 10.179, -11.263], [-8.317, 6.606, -11.298], [-1.91, 6.111, -10.746], [-1.84, 1.929, -9.86], [-6.212, 10.102, -9.863], [-10.04, 14.008, -9.805], [-13.922, 13.987, -9.899], [-10.143, 10.048, -9.876], [-6.312, 6.107, -9.882], [-1.942, 4.146, -8.759], [-2.072, 7.939, -8.762], [-14.049, 12.02, -8.444], [-10.116, 8.07, -8.443], [-10.027, 12.009, -8.427], [2.102, 3.94, -8.438], [-6.08, 8.088, -8.466], [-4.013, 4.043, -7.304], [-0.028, 4.053, -7.158], [-3.979, 7.996, -7.159], [-8.07, 8.035, -7.056], [-12.043, 12.026, -7.049], [-16.024, 12.04, -6.999], [-8.054, 12.041, -7.006], [-12.048, 10.039, -5.635], [-4.013, 10.004, -5.696], [-8.036, 10.026, -5.638], [0.007, 6.078, -5.746], [-4.018, 5.988, -5.733], [-12.032, 14.029, -5.64], [-0.005, 2.054, -5.678], [-6.021, 10.034, -4.257], [-2.007, 6.021, -4.257], [-6.021, 6.021, -4.257], [2.007, 2.007, -4.257], [-2.007, 2.007, -4.257], [-10.034, 10.034, -4.257], [-10.034, 14.048, -4.257], [-10.034, 8.028, -2.838], [-2.007, 8.028, -2.838], [-6.021, 8.028, -2.838], [2.007, 4.014, -2.838], [-2.007, 4.014, -2.838], [-10.034, 12.041, -2.838], [-14.048, 12.041, -2.838], [-4.014, 8.028, -1.419], [0.0, 4.014, -1.419], [-4.014, 4.014, -1.419], [-12.041, 12.041, -1.419], [4.014, 4.014, -1.419], [-8.028, 8.028, -1.419], [-8.028, 12.041, -1.419], [-4.014, 10.034, 0.0], [0.0, 6.021, 0.0], [-4.014, 6.021, 0.0], [-12.041, 14.048, 0.0], [0.0, 2.007, 0.0], [-8.028, 10.034, 0.0], [-12.041, 10.034, 0.0], [-2.007, 6.021, 1.419], [2.007, 2.007, 1.419], [-2.007, 2.007, 1.419], [-10.034, 10.034, 1.419], [-10.034, 14.048, 1.419], [-6.021, 6.021, 1.419], [-6.021, 10.034, 1.419], [-2.007, 8.028, 2.838], [2.007, 4.014, 2.838], [-2.007, 4.014, 2.838], [-10.034, 12.041, 2.838], [-14.048, 12.041, 2.838], [-6.021, 8.028, 2.838], [-10.034, 8.028, 2.838], [0.0, 4.014, 4.257], [-12.041, 12.041, 4.257], [4.014, 4.014, 4.257], [-8.028, 8.028, 4.257], [-8.028, 12.041, 4.257], [-4.014, 4.014, 4.257], [-4.014, 8.028, 4.257], [-0.031, 6.016, 5.737], [-12.047, 14.039, 5.641], [-0.028, 2.007, 5.699], [-8.045, 10.043, 5.643], [-12.035, 10.028, 5.637], [-3.957, 6.027, 5.749], [-3.965, 10.029, 5.68], [-10.032, 14.02, 7.012], [-6.021, 10.062, 7.005], [-14.038, 14.004, 7.061], [-10.047, 10.03, 7.055], [-2.036, 2.039, 7.165], [-5.981, 5.988, 7.165], [-1.978, 6.02, 7.31], [-6.093, 8.119, 8.447], [2.075, 3.951, 8.474], [-10.062, 12.046, 8.435], [-14.003, 11.958, 8.452], [-10.055, 8.024, 8.453], [-2.09, 3.945, 8.771], [-1.873, 8.088, 8.77], [0.095, 3.718, 9.889], [-12.023, 11.927, 9.884], [-8.088, 8.148, 9.908], [-8.065, 12.031, 9.819], [-11.968, 15.86, 9.879], [-4.091, 8.189, 9.872], [-3.916, 4.103, 10.759], [0.593, 1.715, 11.314], [-11.89, 9.931, 11.278], [-4.334, 10.174, 11.312], [-8.479, 10.154, 11.309], [-12.058, 13.886, 11.333], [-5.2, 6.585, 11.393], [0.531, 5.538, 11.423], [-2.276, 6.136, 11.434], [-8.202, 12.006, 13.162], [-4.691, 8.44, 13.223], [-10.244, 9.961, 13.214], [-13.788, 13.5, 13.244], [-11.757, 15.567, 13.22], [-11.018, 12.759, 13.275], [-3.963, 5.627, 13.313], [-6.727, 6.414, 13.298], [1.485, 4.244, 13.32], [-9.448, 7.144, 13.282], [-1.969, 7.685, 13.343], [-3.214, 2.963, 13.378], [-7.478, 9.2, 13.304], [-1.237, 4.93, 13.353], [-13.008, 10.695, 13.287], [-0.526, 2.186, 13.369], [-9.816, 11.562, 14.297], [2.71, 3.035, 14.343], [-12.594, 12.317, 14.348], [-10.608, 14.332, 14.353], [-7.071, 10.798, 14.34], [-3.562, 7.265, 14.402], [-9.072, 8.785, 14.351], [-6.298, 8.026, 14.37], [-11.849, 9.561, 14.388], [-0.815, 6.534, 14.44], [-5.571, 5.275, 14.45], [0.679, 1.044, 14.437], [-4.328, 10.042, 14.437], [-0.046, 3.767, 14.448], [-2.094, 1.757, 14.485], [-2.812, 4.531, 14.506], [-10.677, 8.383, 15.476], [-9.432, 13.138, 15.487], [-8.668, 10.401, 15.478], [-11.405, 11.152, 15.493], [-14.19, 11.898, 15.497], [-12.183, 13.906, 15.496], [-5.154, 6.878, 15.529], [-3.172, 8.866, 15.537], [-5.928, 9.627, 15.521], [-7.907, 7.637, 15.534], [3.11, 4.594, 15.546], [1.14, 2.61, 15.551], [-2.407, 6.125, 15.585], [-4.425, 4.114, 15.592], [-1.648, 3.354, 15.598], [0.339, 5.354, 15.594], [-2.002, 7.72, 17.737], [-4.004, 5.71, 17.736], [-6.764, 6.462, 17.71], [-9.523, 7.223, 17.689], [-4.762, 8.475, 17.714], [-7.518, 9.235, 17.694], [-10.267, 9.975, 17.682], [-13.017, 10.725, 17.687], [-11.758, 15.482, 17.71], [-8.26, 11.986, 17.681], [-11.012, 12.735, 17.692], [-13.763, 13.473, 17.712], [-0.466, 2.179, 17.734], [-3.243, 2.939, 17.752], [1.533, 4.192, 17.738], [-1.238, 4.948, 17.754], [-3.164, 8.882, 19.888], [-5.171, 6.875, 19.887], [-7.933, 7.634, 19.876], [-10.69, 8.387, 19.875], [-5.926, 9.641, 19.876], [-8.683, 10.395, 19.874], [-11.435, 11.141, 19.883], [-14.187, 11.884, 19.898], [3.129, 4.601, 19.907], [-9.428, 13.148, 19.882], [-12.179, 13.892, 19.894], [1.121, 2.594, 19.906], [-1.642, 3.346, 19.909], [-4.408, 4.107, 19.901], [0.366, 5.354, 19.909], [-2.403, 6.114, 19.901], [-5.581, 5.28, 21.014], [-3.574, 7.287, 21.014], [-6.338, 8.046, 21.005], [-9.095, 8.801, 21.004], [-4.332, 10.053, 21.006], [-7.089, 10.807, 21.005], [-9.841, 11.556, 21.015], [-12.591, 12.299, 21.026], [0.709, 1.002, 21.038], [-11.848, 9.548, 21.015], [-10.584, 14.305, 21.028], [2.716, 3.01, 21.037], [-0.045, 3.76, 21.036], [-2.811, 4.517, 21.027], [-2.052, 1.753, 21.036], [-0.805, 6.525, 21.027], [-1.976, 7.698, 22.141], [-3.983, 5.69, 22.139], [-6.749, 6.452, 22.133], [-9.509, 7.207, 22.134], [-4.744, 8.458, 22.133], [-7.503, 9.213, 22.137], [-10.253, 9.962, 22.145], [-13.003, 10.706, 22.16], [-11.744, 15.463, 22.168], [-8.247, 11.968, 22.147], [-10.998, 12.713, 22.16], [-13.75, 13.458, 22.166], [-0.455, 2.166, 22.165], [-3.222, 2.921, 22.155], [1.55, 4.174, 22.166], [-1.214, 4.929, 22.154], [-3.147, 8.861, 24.288], [-5.151, 6.853, 24.286], [-7.92, 7.626, 24.307], [-10.672, 8.375, 24.331], [-5.907, 9.624, 24.302], [-8.667, 10.383, 24.329], [-11.416, 11.129, 24.354], [-14.168, 11.872, 24.359], [3.149, 4.586, 24.346], [-9.405, 13.134, 24.349], [-12.166, 13.878, 24.359], [1.137, 2.581, 24.352], [-1.625, 3.329, 24.326], [-4.389, 4.087, 24.304], [0.376, 5.341, 24.331], [-2.379, 6.088, 24.304]]}}], "notes_on_the_results": {"notes": ["the chemical potentials given are in the middle of the range that the two crystals allow; the search could add or remove atoms at those, as if from a reservoir, and the interface energy includes what that gained; had the two crystals been their only source, with pure elements left over, the same cells would give about 2.4 J/m², or less if those elements reacted in turn"]}, "run_times": ["structure search with the learned potential PET-MAD, 3 runs (257 to 297 atoms): 1,637 to 2,107 s each on 16 vCPUs (AMD EPYC).", "r²SCAN relaxation in our DFT code (297 atoms): 459 s on 60 vCPUs (AMD EPYC).", "r²SCAN single point in our DFT code (297 atoms): 795 s on 60 vCPUs (AMD EPYC)."]}